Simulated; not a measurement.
{"formula": "Bi7O5F11", "space_group": "C2", "property": "relaxed structure and ground state", "method": {"name": "PBEsol", "program": "dft", "in_general": "The crystal is relaxed with density functional theory in a plane-wave PAW code, using PBEsol, a GGA functional, with spin. DFT starts from a learned potential's guess (PET-MAD or PET-OMat) where that lies near the starting structure, and from the starting structure too where the guess goes far. A few collinear magnetic orders are tried wherever a moment survives, and the relaxation keeps the starting symmetry unless such an order lowers it. All this is at 0 K, for perfectly ordered crystals, without zero-point energy, spin–orbit coupling, a Hubbard U or long-range dispersion forces.", "caveats": ["Spin–orbit coupling, which is left out, may narrow this gap. In our tests on 266 insulators with bismuth, pooled over methods from PBE and r²SCAN to hybrids and G₀W₀, it took 0.45 eV off the gap in the median, and up to 1.7."]}, "structure": {"cell": {"a": 13.43, "b": 5.557, "c": 9.162, "beta": 95.73}, "sites": [["Bi", "2a", 0, 0, 0], ["Bi", "4c", 0.0693, 0.605, 0.7114], ["Bi", "4c", 0.1267, 0.021, 0.4217], ["Bi", "4c", 0.1932, 0.5935, 0.139], ["O", "2b", 0, 0.8069, 0.5], ["O", "4c", 0.059, 0.8214, 0.2247], ["O", "4c", 0.1077, 0.7294, 0.9477], ["F", "2b", 0, 0.3003, 0.5], ["F", "4c", 0.0594, 0.3297, 0.2181], ["F", "4c", 0.1445, 0.9669, 0.6903], ["F", "4c", 0.1767, 0.2416, 0.9822], ["F", "4c", 0.1908, 0.6552, 0.4651], ["F", "4c", 0.2475, 0.9618, 0.2452]], "relaxed_in": "PBEsol", "starting_structure": "a measured one from the Crystallography Open Database", "before_relaxation": {"space_group": "C2", "cell": {"a": 13.524, "b": 5.529, "c": 9.189, "beta": 96.17}, "sites": [["Bi", "2a", 0, 0, 0], ["Bi", "4c", 0.0689, 0.6034, 0.7129], ["Bi", "4c", 0.1258, 0.0182, 0.4208], ["Bi", "4c", 0.1939, 0.5904, 0.1396], ["O", "2b", 0, 0.7394, 0.5], ["O", "4c", 0.076, 0.8084, 0.23], ["O", "4c", 0.101, 0.7234, 0.958], ["F", "2b", 0, 0.3204, 0.5], ["F", "4c", 0.053, 0.3134, 0.215], ["F", "4c", 0.141, 0.9934, 0.703], ["F", "4c", 0.181, 0.2354, 0.983], ["F", "4c", 0.195, 0.6744, 0.446], ["F", "4c", 0.245, 0.9864, 0.233]]}}, "values": {"volume_Å3_per_atom": 14.79, "density_g_per_cm3": 8.55, "formation_energy_eV_per_atom": -2.067, "band_gap_eV": 3.92, "least_direct_gap_eV": 3.92, "magnetic_order": "none"}, "measured": ["Measured at 293 K: a = 13.524 Å, b = 5.529 Å, c = 9.189 Å and β = 96.17° (European Journal of Solid State and Inorganic Chemistry 31, 943, 1994; COD 6000685). The relaxed volume is 0.4% smaller. In the measured cell, the relaxed fractional coordinates put the farthest atom 0.37 Å from its measured place. One F atom's nearest neighbours in the measured crystal include O at 2.32 Å, and in the relaxed one those two lie 2.82 Å apart."], "notes_on_the_results": {"notes": ["Relaxed Bi₇O₅F₁₁: space group C2, 23 atoms in the primitive cell, 14.79 Å³ per atom, 8.55 g/cm³", "Neighbours: Bi1 has 4 O (2 at 2.17 and 2 at 2.35 Å) and 4 F (2 at 2.75 and 2 at 2.77 Å). Bi2 has 3 O (1 at 2.23, 1 at 2.28 and 1 at 2.35 Å) and 5 F at 2.27 to 2.93 Å [1 more F at 3.41 Å]. Bi3 has 6 F at 2.23 to 2.67 Å and 2 O at 2.23 and 2.25 Å. Bi4 has 2 O at 2.13 and 2.40 Å and 5 F at 2.31 to 2.65 Å [1 more F at 3.01 Å]. O1 and O2 have 4 Bi at 2.23 to 2.40 Å. O3 has 3 Bi (1 at 2.13, 1 at 2.17 and 1 at 2.28 Å). F1 and F2 have 4 Bi at 2.44 to 2.77 Å. F3 and F6 have 3 Bi at 2.27 to 2.65 Å. F4 has 3 Bi (1 at 2.31, 1 at 2.42 and 1 at 2.75 Å, the nearest two 123° apart). F5 has 4 Bi (1 at 2.23 and 3 at 2.67 to 3.01 Å). The shortest Bi–Bi distance is 3.58 Å.", "DFT ends in this structure both from the starting structure and from a learned potential's guess.", "Formation energy: −2.067 eV per atom, from rhombohedral Bi (space group R-3m), O₂ molecules and F₂ molecules.", "Magnetism: no moments survive from a start with parallel spins.", "Band gap (PBEsol): 3.92 eV, direct, at the zone-boundary point k = (1, 0, 0). The valence bands are as high at a point near k = (0.74, 0, 0.35), to within 0.01 eV. Spin–orbit coupling, which is left out, may narrow this gap. In our tests on 266 insulators with bismuth, pooled over methods from PBE and r²SCAN to hybrids and G₀W₀, it took 0.45 eV off the gap in the median, and up to 1.7. Here k is in the reciprocal axes of the conventional cell."]}, "run_times": {"this_calculation": ["The learned potential PET-MAD, first guess at the structure, which DFT may not use (23 atoms): 12 s on 4 vCPUs (AMD EPYC).", "PBEsol single point, 3 runs (23 atoms): from 16 s (30 k-points, spin-polarised) to 28 s (120 k-points) on 4 vCPUs (AMD EPYC), summing to 60 s.", "PBEsol relaxation (23 atoms, 30 k-points, 6 steps): 7 s on 16 vCPUs (AMD EPYC).", "PBEsol relaxation (23 atoms, 24 k-points, 6 steps): 28 s on 4 vCPUs (AMD EPYC).", "PBEsol single point with band energies, 2 runs (23 atoms, 30 k-points): 17 s (bands at 57 k-points) and 18 s (bands at 79 k-points) on 16 vCPUs (AMD EPYC).", "Together these used 18 vCPU-minutes."]}}